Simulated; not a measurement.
{"formula": "Ti3Nb3Ge4", "space_group": "Amm2", "property": "electric field gradients and quadrupole couplings", "method": {"name": "r²SCAN", "program": "dft", "known_error": "In our tests on 74 crystals, 83 quadrupole couplings of various elements lay typically 10% from the measured ones, and within 25% four times in five, though small ones can be far off."}, "notes": ["The gradients are for atoms at rest. Vzz is the tensor's principal value of largest size. A coupling is the size of eQVzz/h, for the isotope's tabulated quadrupole moment Q (Stone, IAEA, INDC(NDS)-0833, 2021). A site's number counts its element's sites in the structure's order."], "caution": "Some of these results are doubtful; see the notes after them.", "structure": {"cell": {"a": 3.511, "b": 9.609, "c": 9.666}, "sites": [["Ti", "2a", 0, 0, 0], ["Ti", "4d", 0, 0.1701, 0.3301], ["Nb", "2a", 0, 0, 0.6593], ["Nb", "4e", 0.5, 0.2493, 0.581], ["Ge", "2b", 0.5, 0, 0.1978], ["Ge", "2b", 0.5, 0, 0.4567], ["Ge", "4e", 0.5, 0.1325, 0.8333]], "relaxed_in": "r²SCAN", "starting_structure": "a guess, made by putting other elements into another crystal's structure, and relaxing or resizing it with learned potentials"}, "values": {"sites": {"Ti1": {"Vzz_1e21_V_per_m2": -1.84, "asymmetry": 0.08, "isotope": "49Ti", "quadrupole_coupling_size_MHz": 11.0, "highest_NQR_line_MHz": 2.36}, "Ti2": {"Vzz_1e21_V_per_m2": -1.58, "asymmetry": 0.36, "isotope": "49Ti", "quadrupole_coupling_size_MHz": 9.45, "highest_NQR_line_MHz": 2.0}, "Nb1": {"Vzz_1e21_V_per_m2": -4.97, "asymmetry": 0.38, "Vzz_axis": "along b", "isotope": "93Nb", "quadrupole_coupling_size_MHz": 38.5, "highest_NQR_line_MHz": 6.34}, "Nb2": {"Vzz_1e21_V_per_m2": -1.8, "asymmetry": 0.42, "Vzz_axis": "along a", "isotope": "93Nb", "quadrupole_coupling_size_MHz": 13.9, "highest_NQR_line_MHz": 2.29}, "Ge1": {"Vzz_1e21_V_per_m2": -6.84, "asymmetry": 0.94, "isotope": "73Ge", "quadrupole_coupling_size_MHz": 32.4, "highest_NQR_line_MHz": 4.99}, "Ge2": {"Vzz_1e21_V_per_m2": 5.9, "asymmetry": 0.84, "isotope": "73Ge", "quadrupole_coupling_size_MHz": 27.9, "highest_NQR_line_MHz": 4.38}, "Ge3": {"Vzz_1e21_V_per_m2": -6.3, "asymmetry": 0.98, "isotope": "73Ge", "quadrupole_coupling_size_MHz": 29.8, "highest_NQR_line_MHz": 4.56}}}, "ground_state": {"method": "r²SCAN", "program": "dft", "energy_above_hull_meV_per_atom": 22, "magnetic_order": "none"}, "notes_on_the_results": {"notes": ["By Löwdin's projections, Nb1's d orbitals hold 4.41 electrons, and dxy + dx²−y² − (dxz + dyz)/2 − dz² is −0.10, with z along the axis of Vzz; Nb2's d orbitals hold 4.37 electrons, and dxy + dx²−y² − (dxz + dyz)/2 − dz² is −0.02, with z along the axis of Vzz. These counts move charge from anions to cations, so they compare only between sites with like neighbours, and to about 0.03 electron. A positive imbalance makes Vzz more positive, but uneven p orbitals, which aren't counted, often outweigh it.", "At Ti1, Ti2, Ge1, Ge2 and Ge3, a coarser mesh of k-points may change the gradient by up to a quarter, or by 0.04 × 10²¹ V/m² where it is small.", "Where the asymmetry is near 1, Vzz's sign and axis say little."]}, "run_times": {"this_property": ["r²SCAN single point with electric field gradients, 2 runs (10 atoms): 25 s (1,200 k-points) and 53 s (2,304 k-points) on 16 vCPUs (AMD EPYC).", "r²SCAN single point (10 atoms, 500 k-points): 66 s on 4 vCPUs (AMD EPYC).", "Together these used 25 vCPU-minutes."]}}